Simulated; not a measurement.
{"property": "binding energies and charge levels of a defect pair", "host": "monoclinic ZrO₂", "formula": "ZrO2", "space_group": "P2_1/c", "defect": "Ge on a site of Zr next to a vacancy of O", "symbol": "Ge_Zr–v_O", "method": "The defects' values and the gaps are calculated by DFT, and not measured. The main ones are the hybrid HSE06's, with PBE0's and r²SCAN's beside them where those were obtained. The program is the DFT code, a plane-wave PAW code, at 420 eV, with one mean-value k-point in each supercell. In every functional the cell is held at r²SCAN's lattice, and the host's sites and the distances between them are r²SCAN's. At each charge r²SCAN relaxed many starts in the small cell (sites, bonds made or broken, spins and random moves), and the best of those in the main cell. HSE06 then relaxed the best few at the charges that might be stable, with further starts where a carrier might settle on one atom. PBE0, whose gap is wider, relaxed HSE06's lowest states again. Charged cells have Kumagai and Oba's correction (Phys. Rev. B 89, 195205), by our own code, with the static permittivity. Band edges are the perfect crystal's in the same functional, a hybrid's from a coarse mesh plus r²SCAN's change to a fine one, and they aren't shifted to the measured gap. As a check of the size, r²SCAN's lowest structures were relaxed again in the large cell. There is no spin–orbit coupling, dispersion term or vibrational energy. Each run's spin is collinear and fixed. Open shells with no net spin were tried only on dangling bonds in a covalent crystal, or where some moments had turned over by themselves. Holes on separate anions were mostly tried only with parallel spins, so their net spin is undecided.", "known_error": "Against 60 measured levels of pairs, most of them in Si and none a deep one in an oxide, this method's HSE06 missed by 0.09 eV on average and by at most 0.42, so close levels or spins may be in the wrong order, and 14 of the 60 came out metastable or at or beyond a band's edge. Against 18 measured binding energies HSE06 missed by 0.21 eV on average and by at most 0.74, nearly always binding too strongly. Other functionals' values weren't checked against measurements. Levels in wide-gap oxides and nitrides are probably less sure, since they move with the share of exact exchange. The large cell moved about 95% of r²SCAN's levels and bindings by 0.09 eV or less, though it tends to move a layered host's further. Searching 61 defects again, with three times the random moves, found a lower state in HSE06 for 5 of them, by 0.2 to 0.5 eV, and at 7 of 183 stable charges.", "definitions": "The two parts are nearest neighbours of their kinds of site, and an interstitial lies beside its partner or on an atom beside it. A binding energy is the separate parts' energy less the pair's, so it's positive where they attract. At a fixed charge the parts share it in the cheapest way that their counted states allow, which may leave a hole (h⁺) or an electron (e⁻) to the crystal. At a given Fermi level each has its own stable charge, and electrons come and go at that level. A neutral defect is the lowest of its neutral state and its charged ones with their carriers given to the crystal, at the band's edge or self-trapped. Each charge has the lowest sites, shape and spin that were found for it, so a level may join states on unlike sites. Levels are thermodynamic. Stable charges, structures and unlabelled values are HSE06's. A level at or just beyond an edge is of a localised state, and may lie inside the real gap, above all where HSE06's is too narrow. Another functional's values are for the same charges, from its own valence band, and may lie outside its own gap. They're left out where no such state was obtained in it, or its lowest isn't counted. A state isn't counted if a carrier has over 30% of its weight spread on the far half of the atoms, so shallow, hydrogen-like levels are missing, and such a donor or acceptor shows as charged across the gap. Nor is one in which the host breaks down at an extreme charge, by joining its anions with more holes than the parts bring or by further atoms leaving their sites, though most that have a milder charge's shape do count, as do most pairs with v_O at +2. Such states weren't searched in full. A state's energy is its cell's less the perfect cell's, with its electrons exchanged at the valence band's top and no reservoir for its atoms. Its nearest atoms are in Å from its middle. An atom's moment is the spin in its share of the cell, which can be a neighbour's dangling bond's. A small v is a vacancy.", "notes_with_values_in_HSE06_unless_they_name_another_method": ["Some of these results are doubtful; see the notes after them."], "band_gap_eV": {"HSE06": 5.21, "PBE0": 5.97, "r2SCAN": 4.16}, "binding_energies": {"at_fixed_charge": [{"reaction": "Ge_Zr(0) + v_O(+2) → Ge_Zr–v_O(+2)", "binding_eV": {"HSE06": 0.82, "PBE0": 0.82, "r2SCAN": 0.75, "r2SCAN_in_the_large_cell": 0.74}}, {"reaction": "Ge_Zr(-2) + v_O(+2) → Ge_Zr–v_O(0)", "binding_eV": {"HSE06": 2.12, "PBE0": 2.13, "r2SCAN": 2.18, "r2SCAN_in_the_large_cell": 2.19}}, {"reaction": "Ge_Zr(-2) + v_O(+1) → Ge_Zr–v_O(-1)", "binding_eV": {"HSE06": 1.6, "PBE0": 1.61, "r2SCAN": 1.69, "r2SCAN_in_the_large_cell": 1.69}}, {"reaction": "Ge_Zr(-2) + v_O(0) → Ge_Zr–v_O(-2)", "binding_eV": {"HSE06": 1.05, "PBE0": 1.05, "r2SCAN": 1.16, "r2SCAN_in_the_large_cell": 1.16}}], "by_fermi_level_in_HSE06": [{"fermi_level": "the host's own trapped hole's", "reaction": "Ge_Zr(+1) + v_O(+2) + e⁻ → Ge_Zr–v_O(+2)", "binding_eV": {"HSE06": 0.41}}, {"fermi_level": "mid-gap", "reaction": "Ge_Zr(0) + v_O(+2) → Ge_Zr–v_O(+2)", "binding_eV": {"HSE06": 0.82}}, {"fermi_level": "the conduction band's bottom", "reaction": "Ge_Zr(-2) + v_O(-1) → Ge_Zr–v_O(-2) + e⁻", "binding_eV": {"HSE06": 0.82}}], "between_neutral_defects_in_HSE06": {"binding_eV": {"HSE06": 2.39}, "with_their_carriers_in_the_crystal": []}, "further_apart_in_r2SCAN": {"charge": 2, "about": "Some pairings beyond nearest neighbours, on the nearest pair's kinds of site, each relaxed once at its spin, with no search. A negative energy means that it's bound more strongly.", "pairings": [{"sites_apart_Å": 3.61, "energy_above_the_nearest_pair_eV": {"r2SCAN": 0.85}}, {"sites_apart_Å": 3.75, "energy_above_the_nearest_pair_eV": {"r2SCAN": 0.84}}, {"sites_apart_Å": 3.96, "energy_above_the_nearest_pair_eV": {"r2SCAN": 0.7}}, {"sites_apart_Å": 4.31, "energy_above_the_nearest_pair_eV": {"r2SCAN": 0.63}}, {"sites_apart_Å": 4.57, "energy_above_the_nearest_pair_eV": {"r2SCAN": 0.78}}, {"sites_apart_Å": 4.81, "energy_above_the_nearest_pair_eV": {"r2SCAN": 0.76}}, {"sites_apart_Å": 4.91, "energy_above_the_nearest_pair_eV": {"r2SCAN": 0.65}}, {"sites_apart_Å": 5.02, "energy_above_the_nearest_pair_eV": {"r2SCAN": 0.73}}]}}, "stable_charges_in_HSE06": [2, 0, -1, -2], "charge_transition_levels": [{"transition": "(+2/0)", "above_valence_band_eV": {"HSE06": 3.06, "PBE0": 3.44, "r2SCAN": 2.33, "r2SCAN_in_the_large_cell": 2.33}, "below_conduction_band_in_HSE06_eV": 2.15}, {"transition": "(0/-1)", "above_valence_band_eV": {"HSE06": 4.18, "PBE0": 4.56, "r2SCAN": 3.35, "r2SCAN_in_the_large_cell": 3.36}, "below_conduction_band_in_HSE06_eV": 1.03}, {"transition": "(-1/-2)", "above_valence_band_eV": {"HSE06": 4.58, "PBE0": 4.97, "r2SCAN": 3.86, "r2SCAN_in_the_large_cell": 3.86}, "below_conduction_band_in_HSE06_eV": 0.63}], "levels_of_metastable_charges_between": [{"transition": "(+2/+1)", "above_valence_band_eV": {"HSE06": 3.52, "r2SCAN": 2.69}, "below_conduction_band_in_HSE06_eV": 1.69}, {"transition": "(+1/0)", "above_valence_band_eV": {"HSE06": 2.59, "r2SCAN": 1.97}, "below_conduction_band_in_HSE06_eV": 2.62}], "parts_alone": {"Ge_Zr": {"stable_charges_in_HSE06": [1, 0, -2], "charge_transition_levels": [{"transition": "(+1/0)", "above_valence_band_eV": {"HSE06": 0.58, "PBE0": 0.96, "r2SCAN": 0.04, "r2SCAN_in_the_large_cell": 0.03}, "below_conduction_band_in_HSE06_eV": 4.63}, {"transition": "(0/-2)", "above_valence_band_eV": {"HSE06": 3.71, "PBE0": 4.09, "r2SCAN": 3.04, "r2SCAN_in_the_large_cell": 3.05}, "below_conduction_band_in_HSE06_eV": 1.5}], "levels_of_metastable_charges_between": [{"transition": "(0/-1)", "above_valence_band_eV": {"HSE06": 3.96, "PBE0": 4.35, "r2SCAN": 3.24, "r2SCAN_in_the_large_cell": 3.25}, "below_conduction_band_in_HSE06_eV": 1.25}, {"transition": "(-1/-2)", "above_valence_band_eV": {"HSE06": 3.46, "PBE0": 3.84, "r2SCAN": 2.84, "r2SCAN_in_the_large_cell": 2.84}, "below_conduction_band_in_HSE06_eV": 1.75}]}, "v_O": {"stable_charges_in_HSE06": [2, 1, 0, -1], "charge_transition_levels": [{"transition": "(+2/+1)", "above_valence_band_eV": {"HSE06": 3.66, "PBE0": 4.04, "r2SCAN": 2.86, "r2SCAN_in_the_large_cell": 2.86}, "below_conduction_band_in_HSE06_eV": 1.55}, {"transition": "(+1/0)", "above_valence_band_eV": {"HSE06": 4.03, "PBE0": 4.41, "r2SCAN": 3.33, "r2SCAN_in_the_large_cell": 3.33}, "below_conduction_band_in_HSE06_eV": 1.18}, {"transition": "(0/-1)", "above_valence_band_eV": {"HSE06": 4.97, "PBE0": 5.37, "r2SCAN": 4.14, "r2SCAN_in_the_large_cell": 4.15}, "below_conduction_band_in_HSE06_eV": 0.24}], "levels_at_or_just_beyond_an_edge_in_HSE06": [{"transition": "(-1/-2)", "above_valence_band_eV": {"HSE06": 5.28, "PBE0": 5.69, "r2SCAN": 4.4, "r2SCAN_in_the_large_cell": 4.41}, "below_conduction_band_in_HSE06_eV": -0.07, "below_conduction_band_in_PBE0_eV": 0.28}]}}, "states": [{"method": "HSE06", "charge": 2, "stable_for_fermi_levels_eV": [0.0, 3.06], "net_spin_μB": 0, "structure": "One Ge lies on a 7-fold site of Zr, with 5 O at 1.80 to 2.31 Å. A 3-fold site of O is empty, 2.29 Å from the Ge.", "energy_eV": {"HSE06": 459.65}, "of_which_Kumagai_Oba_correction_eV": 0.028, "nearest_atoms": ["Ge 0.30 0.32 1.06", "O -0.71 -1.06 1.62", "O -1.08 1.27 0.38", "O 1.30 -0.53 -0.21", "O 1.08 1.59 2.11", "Zr 0.96 -1.96 -1.83", "Zr -2.16 0.84 -1.41", "O 1.63 -0.83 2.56", "O 0.02 -0.98 -3.45", "O 1.70 2.08 -0.47", "O -0.79 2.15 -2.14", "O -0.84 -2.85 -2.00", "O -2.71 -0.69 -2.73", "O -3.08 -0.77 -0.13"], "next_state_found": {"method": "HSE06", "higher_by_eV": {"HSE06": 0.18}, "net_spin_μB": 0, "structure": "One Ge lies 0.57 Å from a 7-fold site of Zr, with 5 O at 1.81 to 1.92 Å. A 3-fold site of O is empty, 2.56 Å from the Ge."}}, {"method": "HSE06", "charge": 1, "stable_for_fermi_levels_eV": null, "net_spin_μB": 1, "structure": "One Ge lies 0.45 Å from a 7-fold site of Zr, with 4 O at 1.82 to 2.08 Å. A 3-fold site of O is empty, 2.40 Å from the Ge. Its largest moments, in μB, are 0.47 on Ge, 0.12 on O and 0.10 on O.", "energy_eV": {"HSE06": 463.171}, "of_which_Kumagai_Oba_correction_eV": -0.055}, {"method": "HSE06", "charge": 0, "stable_for_fermi_levels_eV": [3.06, 4.18], "net_spin_μB": 0, "structure": "One Ge lies 0.39 Å from a 7-fold site of Zr, with 3 O at 1.89 to 2.01 Å. A 3-fold site of O is empty, 1.93 Å from the Ge.", "energy_eV": {"HSE06": 465.76}, "of_which_Kumagai_Oba_correction_eV": 0, "nearest_atoms": ["Ge 0.73 -0.63 0.03", "O -0.12 -2.08 0.90", "O 0.09 -1.24 -1.73", "O 2.37 -1.53 -0.69", "O -2.74 1.10 -0.85", "Zr -2.00 2.31 0.79", "Zr -1.53 -0.09 -2.10", "O -1.11 1.41 2.47", "O 2.25 1.25 -1.05", "O 2.21 -1.61 2.03", "O 1.80 1.15 1.80", "O -0.28 1.44 -2.62", "O -0.18 3.18 0.91", "O -2.55 -1.57 -0.74"], "next_state_found": {"method": "HSE06", "higher_by_eV": {"HSE06": 0.16}, "net_spin_μB": 0, "structure": "One Ge lies 0.33 Å from a 7-fold site of Zr, with 4 O at 1.88 to 2.44 Å. A 3-fold site of O is empty, 2.13 Å from the Ge."}}, {"method": "HSE06", "charge": -1, "stable_for_fermi_levels_eV": [4.18, 4.58], "net_spin_μB": 1, "structure": "One Ge lies 0.70 Å from a 7-fold site of Zr, with 2 O at 1.88 to 1.93 Å. A 3-fold site of O is empty, 1.45 Å from the Ge. Its largest moments, in μB, are 0.43 on Ge and 0.17 on Zr.", "energy_eV": {"HSE06": 469.936}, "of_which_Kumagai_Oba_correction_eV": 0.203, "nearest_atoms": ["Ge 0.52 -0.50 0.09", "O -0.04 -2.09 0.93", "O 0.37 -1.29 -1.67", "Zr -1.76 2.10 0.67", "Zr -1.32 -0.19 -2.11", "O -2.68 0.99 -0.98", "O -0.92 1.29 2.45", "O 1.99 1.02 1.75", "O -0.09 1.33 -2.68", "O 2.44 1.09 -1.09", "O 0.03 3.04 0.85", "O 2.92 -1.82 -0.94", "O 2.44 -1.76 1.97", "O -2.39 -1.73 -0.79"], "next_state_found": {"method": "HSE06", "higher_by_eV": {"HSE06": 0.11}, "net_spin_μB": 1, "structure": "One Ge lies 0.73 Å from a 7-fold site of Zr, with 2 O at 1.86 to 1.92 Å. A 3-fold site of O is empty, 1.46 Å from the Ge. Its largest moments, in μB, are 0.41 on Ge and 0.20 on Zr."}}, {"method": "HSE06", "charge": -2, "stable_for_fermi_levels_eV": [4.58, 5.21], "net_spin_μB": 0, "structure": "One Ge lies 0.64 Å from a 7-fold site of Zr, with 2 O at 1.97 Å. A 3-fold site of O is empty, 1.48 Å from the Ge.", "energy_eV": {"HSE06": 474.513}, "of_which_Kumagai_Oba_correction_eV": 0.557, "nearest_atoms": ["Ge 0.56 -0.48 0.10", "O -0.12 -2.13 0.95", "O 0.34 -1.30 -1.68", "Zr -1.74 1.97 0.59", "Zr -1.35 -0.19 -2.08", "O -2.82 0.96 -1.04", "O -0.94 1.27 2.44", "O 2.00 1.05 1.79", "O 2.44 1.10 -1.12", "O -0.13 1.33 -2.70", "O 0.01 3.02 0.85", "O 2.94 -1.86 -0.97", "O 2.42 -1.79 1.98"], "next_state_found": {"method": "HSE06", "higher_by_eV": {"HSE06": 0.27}, "net_spin_μB": 0, "structure": "One Ge lies 0.58 Å from a 7-fold site of Zr, with 2 O at 1.95 to 2.02 Å. A 3-fold site of O is empty, 1.55 Å from the Ge."}}], "search": {"charges_tried": [-6, -5, -4, -3, -2, -1, 0, 1, 2], "r2SCAN_relaxations_in_the_small_cell": 537, "r2SCAN_relaxations_in_the_main_cell": 61, "HSE06_relaxations": 26}, "host_crystal": {"lattice": "relaxed in r²SCAN", "primitive_cell_Å": ["5.1540 0.0000 -0.0098", "0.0000 5.2256 0.0000", "-0.8618 0.0000 5.2606"], "atoms_Å": ["Zr 0.9036 0.2201 1.5249", "Zr 3.3885 5.0055 3.7259", "Zr 3.8195 2.8328 1.0956", "Zr 0.4727 2.3927 4.1552", "O -0.1904 3.8812 2.7459", "O 4.4826 1.3444 2.5049", "O 4.0516 1.2684 5.1352", "O 0.2405 3.9572 0.1156", "O 1.6574 0.8734 3.4432", "O 2.6348 4.3522 1.8076", "O 2.2039 3.4861 4.4379", "O 2.0883 1.7394 0.8129"], "static_permittivity_in_r2SCAN_xx_yy_zz": [22.5, 21.0, 16.8], "supercells": {"small": {"atoms": 72, "nearest_image_Å": 9.6}, "main": {"atoms": 144, "nearest_image_Å": 12.5, "matrix": [[-1, -2, -1], [1, -2, 1], [-2, 1, 1]], "k_point": [0.23, -0.23, 0.208]}, "large": {"atoms": 288, "nearest_image_Å": 16}}}, "notes_on_the_results": {"notes_with_values_in_HSE06_unless_they_name_another_method": ["As the cell gives it, Ge_Zr–v_O would also take the charge -4 within 0.3 eV of the conduction band. That isn't counted, as those electrons may be the host's own, and so may those of any level as near to that band.", "In HSE06 the host traps a hole by itself, 0.17 eV from the band's edge, so a further one that a defect holds no more than 0.05 eV deeper isn't counted."]}, "run_times": ["search of many r²SCAN relaxations, four at a time, in the small cell, 13 runs (71 to 72 atoms): 836 to 1,922 s each on 16 vCPUs (AMD EPYC).", "r²SCAN relaxation, in the main cell, 70 runs: 39 to 315 s each on 8 vCPUs (AMD EPYC).", "HSE06 band edges, in the primitive cell (12 atoms): 15 s on 32 vCPUs (AMD EPYC).", "r²SCAN band edges, in the primitive cell, 2 runs (12 atoms): 4 to 33 s each on 32 vCPUs (AMD EPYC).", "HSE06 relaxation, in the main cell, 27 runs: 6 to 18 s each on one H100.", "r²SCAN relaxation, in the large cell, 6 runs: 4 to 8 s each on one H100.", "PBE0 relaxation, in the main cell, 6 runs: 6 to 8 s each on one H100.", "PBE0 band edges, in the primitive cell (12 atoms): 13 s on 32 vCPUs (AMD EPYC)."]}